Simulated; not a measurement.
{"formula": "Sc2OCl3", "space_group": "C2/m", "property": "one free layer's structure and bands, and the energy to peel it off the crystal", "method": {"name": "r²SCAN+rVV10, with HSE06 for the gap that is marked so", "program": "dft", "known_error": "In our tests its exfoliation energies lay within the wide scatter of measurements for three crystals and 35% under the one measurement for a fourth, the gaps of 11 monolayers were on average a fifth narrower than tunnelling spectra give on a substrate (which itself narrows them), and the ionisation energies of three dichalcogenides were within 0.15 eV of the usual values on a substrate, so that with the narrow gaps their affinities came out 0.4 to 0.6 eV too large, while wide-gap BN's ionisation energy was 1.5 eV too small. Those tests were all without HSE06."}, "notes": ["Here k is in the reciprocal vectors of the layer's cell.", "The layer's values leave out spin–orbit coupling.", "The shortest contact between the crystal's layers is Cl–Cl.", "The layer was relaxed with about 14 Å of vacuum between its images, keeping its symmetry, and wasn't tested for distortions or unstable vibrations. Its cell is converged to about 0.3% by its stress, with any steps made between relaxations in fixed cells.", "The space group and the ground state are the bulk crystal's, as are the sizes of the errors in the later notes, though their warnings about the method hold for the layer too."], "caution": "Some of these results are doubtful; see the notes after them.", "values": {"exfoliation_energy_meV_per_Å2": 15.8, "exfoliation_energy_meV_per_atom": 42, "layer_band_gap_eV": 1.11, "layer_gap_is_direct": null, "layer_least_direct_gap_eV": 1.13, "layer_least_direct_gap_at": "k = (0.5, 0)", "layer_band_gap_hse06_eV": 1.66, "layer_ionisation_energy_eV": 4.37, "layer_electron_affinity_eV": 3.26, "layer_magnetic_order": "none", "layer_thickness_between_outermost_nuclei_Å": 5.12, "layer_strain_when_freed_percent": {"least": -0.4, "greatest": -0.1}, "layer_spacing_in_the_crystal_Å": 7.38, "shortest_contact_between_layers_Å": 3.38}, "structure": {"free_layer": {"layer_group_in_its_standard_setting": "c2/m11", "cell": {"a": 3.568, "b": 8.96, "gamma": 101.49}, "columns": ["element", "x", "y", "height_Å"], "atoms": [["Sc", 0.4977, 0.9954, -1.483], ["Sc", 0.1408, 0.2817, -0.114], ["Sc", 0.8592, 0.7183, 0.114], ["Sc", 0.5023, 0.0046, 1.483], ["O", 0.5841, 0.1683, -0.031], ["O", 0.4159, 0.8317, 0.031], ["Cl", 0.0881, 0.1762, -2.559], ["Cl", 0.9053, 0.8106, -2.457], ["Cl", 0.7353, 0.4706, -1.341], ["Cl", 0.2647, 0.5294, 1.341], ["Cl", 0.0947, 0.1894, 2.457], ["Cl", 0.9119, 0.8238, 2.559]], "relaxed_in": "r²SCAN+rVV10"}, "bulk_crystal": {"cell": {"a": 15.367, "b": 3.583, "c": 9.934, "beta": 121.83}, "sites": [["Sc", "4i", 0.0784, 0, 0.455], ["Sc", "4i", 0.3665, 0, 0.2139], ["O", "4i", 0.0819, 0, 0.6691], ["Cl", "4i", 0.1663, 0, 0.0143], ["Cl", "4i", 0.2805, 0, 0.3864], ["Cl", "4i", 0.4567, 0, 0.7607]], "relaxed_in": "r²SCAN+rVV10", "starting_structure": "a calculated one from the Alexandria database"}}, "ground_state": {"method": "r²SCAN+rVV10", "program": "dft", "energy_above_hull_meV_per_atom": 15, "magnetic_order": "none"}, "notes_on_the_results": {"notes": ["The layer's gap comes out indirect, with its valence top at k = (0.5, 0) and its conduction bottom at Γ, but by under 0.1 eV, too little for the method to settle.", "In HSE06, by the DFT code, at the same positions and without spin–orbit coupling, the layer's gap is 1.66 eV, indirect by 0.13 eV. The crystal's gap in HSE06 is 1.44 eV.", "The remaining notes are on the crystal's structure and ground state.", "At its size, the gap in r²SCAN+rVV10 is typically 20 to 40% too narrow, by our tests, and can be under half the real one."]}, "run_times": {"this_property": ["r²SCAN+rVV10 single point, 8 runs (12 atoms): from 11 s to 26 s (both of those: 21 k-points, cell with vacuum) on 4 vCPUs (Intel Xeon), summing to 2.4 min.", "r²SCAN+rVV10 single point, 6 runs (12 atoms, 84 k-points): 4 to 10 s each on 16 vCPUs, summing to 37 s.", "r²SCAN+rVV10 relaxation in a fixed cell, 4 runs (12 atoms, 21 k-points, cell with vacuum, 5 steps): 5 to 22 s each on 16 vCPUs, summing to 53 s.", "r²SCAN+rVV10 single point with band energies, 2 runs (12 atoms, 21 k-points, cell with vacuum): 9 s (bands at 61 k-points) and 12 s (bands at 35 k-points) on 16 vCPUs.", "HSE06 single point with band energies (12 atoms, 20 k-points, bands at 3 k-points): 38 s on 32 vCPUs (Intel Xeon).", "HSE06 single point with band energies (12 atoms, 81 k-points, bands at 7 k-points): 16 s on 16 vCPUs (AMD EPYC).", "Together these used 64 vCPU-minutes."]}}